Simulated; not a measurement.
{"formula": "ScPd3Ga2", "space_group": "P-3m1", "property": "relaxed structure and formation energy", "method": {"name": "r²SCAN", "program": "dft", "known_error": "On alloys and other crystals with few anions or none in our tests, it missed measured formation enthalpies by 0.05 eV per atom and volumes by 1.5% on average. Its competing phases and elements may have used any of our builds. Put on one zero, their energies agreed within 0.13 meV per atom in nine of ten, but about one magnetic run in fifty ended in another state."}, "notes": ["A learned potential took the relaxation's first steps, and DFT finished it. No distortion of lower symmetry was looked for, except any that an order of spins or orbitals brings, so the crystal may be unstable against one.", "The hull is built from a list of measured and predicted phases of these elements, in the same method. Most of those were relaxed by a learned potential and then loosely by DFT, which in a few left the potential's cell as it was.", "In our tests the cohesive energies of 22 transition metals missed by 0.4 eV per atom on average, and a compound carries its elements' errors in proportion.", "The states at the Fermi level are averaged over about 0.1 eV.", "A label such as Pd1 counts that element's sites, in the structure's order.", "The formation energy is relative to hcp Sc (ferromagnetic in r²SCAN, unlike the real metal; the moments lower that metal by about 40 meV per Sc atom), fcc Pd (ferromagnetic in r²SCAN, unlike the real metal; the moments lower that metal by about 10 meV per Pd atom) and α-Ga."], "caution": "Some of these results are doubtful; see the notes after them.", "structure": {"cell": {"a": 4.43, "c": 10.942}, "sites": [["Sc", "2d", "1/3", "2/3", 0.1712], ["Pd", "2c", 0, 0, 0.272], ["Pd", "2d", "1/3", "2/3", 0.4275], ["Pd", "2d", "1/3", "2/3", 0.922], ["Ga", "1a", 0, 0, 0], ["Ga", "1b", 0, 0, 0.5], ["Ga", "2d", "1/3", "2/3", 0.6734]], "relaxed_in": "r²SCAN", "before_relaxation": {"source": "a calculated one from the Alexandria database", "space_group": "P-3m1", "cell": {"a": 4.48, "c": 10.963}, "sites": [["Sc", "2d", "1/3", "2/3", 0.1714], ["Pd", "2c", 0, 0, 0.2678], ["Pd", "2d", "1/3", "2/3", 0.4286], ["Pd", "2d", "1/3", "2/3", 0.92], ["Ga", "1a", 0, 0, 0], ["Ga", "1b", 0, 0, 0.5], ["Ga", "2d", "1/3", "2/3", 0.6737]]}}, "values": {"formation_energy_eV_per_atom": -0.78, "energy_above_hull_meV_per_atom": 44, "cohesive_energy_eV_per_atom": 4.45, "band_gap_eV": 0.0, "states_at_fermi_level_per_eV_per_atom": 0.4, "unenhanced_sommerfeld_coefficient_mJ_per_K2_per_mol_of_atoms": 0.94, "density_g_per_cm3": 8.99, "volume_Å3_per_atom": 15.5, "magnetic_order": "none", "dimensions_of_bonding": 3, "is_polar": false, "nearest_neighbours_Å": {"Pd–Ga": 2.49, "Sc–Pd": 2.73}, "neighbours": {"Sc": "8 Pd at 2.73 to 2.80 Å and 6 Ga (3 at 3.07 and 3 at 3.17 Å)", "Pd1": "5 Ga (1 at 2.49, 3 at 2.63 and 1 at 2.98 Å), 3 Sc at 2.79 Å and 3 Pd at 3.07 Å", "Pd2": "7 Ga (3 at 2.68, 1 at 2.69 and 3 at 2.79 Å), 1 Sc at 2.80 Å and 6 Pd (3 at 3.01 and 3 at 3.07 Å)", "Pd3": "4 Ga (3 at 2.70 and 1 at 2.72 Å), 4 Sc (1 at 2.73 and 3 at 2.75 Å) and 3 Pd at 3.08 Å", "Ga1": "8 Pd (6 at 2.70 and 2 at 2.98 Å) and 6 Sc at 3.17 Å", "Ga2": "8 Pd (2 at 2.49 and 6 at 2.68 Å) [cube]", "Ga3": "8 Pd at 2.63 to 2.79 Å and 3 Sc at 3.07 Å"}, "shortest_distances_of_other_pairs_Å": {"Ga–Ga": 3.18}, "lowest_mixture_of_other_formulas": [{"formula": "ScPd2Ga", "space_group": "Fm-3m", "share_of_atoms": 0.667, "formation_energy_eV_per_atom": -0.882, "structure_is_from": "the Materials Project"}, {"formula": "PdGa", "space_group": "P2_13", "share_of_atoms": 0.333, "formation_energy_eV_per_atom": -0.656, "structure_is_from": "the Materials Project"}], "energy_above_that_mixture_meV_per_atom": 27}, "notes_on_the_results": {"notes": ["The crystal lies 44 meV per atom above another structure of this formula, one built by analogy with a form of YPd₃Ga₂, in space group P6_3/mmc. That structure has a formation energy of −0.824 eV per atom and 15.9 Å³ per atom, and is listed with 12 atoms in its primitive cell. On its own mesh of k-points, that structure's gap is zero in r²SCAN.", "The relaxed crystal is itself among the listed phases, one from Alexandria.", "No lower state came from starting with parallel or opposed spins."]}, "run_times": {"relaxation_and_ground_state": ["The learned potential PET-MAD, first guess at the structure, which DFT may not use (12 atoms): 12 s on 4 vCPUs (Intel Xeon).", "r²SCAN single point, 10 runs: from 9 s (12 atoms, 50 k-points, spin-polarised) to 32 s (12 atoms, 243 k-points, spin-polarised, light settings) on 4 vCPUs, summing to 3.5 min.", "r²SCAN single point, 2 runs (24 atoms, 128 k-points, spin-polarised, light settings): 16 to 28 s each on 16 vCPUs.", "r²SCAN relaxation, 2 runs (12 atoms): 17 s (605 k-points, 4 steps) and 33 s (243 k-points, 6 steps) on 4 vCPUs (AMD EPYC).", "r²SCAN single point with band energies (12 atoms, 243 k-points, bands at 139 k-points): 30 s on 4 vCPUs (Intel Xeon 6975P-C).", "Together these used 32 vCPU-minutes."]}}